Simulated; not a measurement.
{"formula": "Ti6ZnIn5", "space_group": "Cmmm", "property": "Bader charges", "method": {"name": "r²SCAN, with Bader's analysis of the density", "program": "our DFT code", "known_error": "In our tests on over 100 crystals, our DFT code's and VASP's mean charges of an element differed by 0.01 e in the median, and by about 0.3 e at most, in perchlorates, where our DFT code's match a calculation with all the electrons."}, "notes": ["Sites are numbered by element in the order of the structure's list, and are given only where an element's atoms differ by 0.05 e or more.", "A Bader charge is not an oxidation state: in a salt it's usually smaller, and in an alloy it also counts how the atoms share the space.", "Our own script averages the atoms' charges, and gives any maximum of the density on a bond between two like atoms of a non-metal or metalloid to those atoms.", "The remaining notes are on the crystal's structure and ground state.", "r²SCAN can give a metal moments that are too large, or that the real one lacks, and can choose the wrong order."], "caution": "Some of these results are doubtful; see the notes after them.", "values": {"mean_charges_e": null}, "structure": {"cell": {"a": 4.167, "b": 12.512, "c": 8.569}, "sites": [["Ti", "4k", 0, 0, 0.2435], ["Ti", "8n", 0, 0.3357, 0.244], ["Zn", "2b", 0.5, 0, 0], ["In", "2c", 0.5, 0, 0.5], ["In", "4i", 0, 0.1612, 0], ["In", "4j", 0, 0.167, 0.5]], "relaxed_in": "r²SCAN", "starting_structure": "a calculated one from the Alexandria database"}, "ground_state": {"method": "r²SCAN", "program": "our DFT code", "energy_above_hull_meV_per_atom": 6, "magnetic_order": "ferrimagnetic", "kind_of_order_is_decided_in_this_method": false}, "notes_on_the_results": {"notes": ["A run for this analysis departs from the ground state's: a moment differs by 0.75 μB. So one of the two isn't converged, or they are in different states. For that reason its figures, which follow, don't count as the crystal's values.", "Bader charges, in e, as each element's mean: Ti +0.88, Zn −0.81 and In −0.90.", "Where an element's atoms differ, their charges by site are: In1 −0.88, In2 −0.95 and In3 −0.84.", "The atoms' regions have mean volumes, in Å³, of: Ti 13.8, Zn 19.3 and In 24.3.", "The remaining notes are on the crystal's structure and ground state.", "The magnetic order is undecided, since the lowest states are too close to rank with confidence.", "In its magnetic order, a distortion shifts atoms by up to 0.01 Å, which is averaged out in the structure that is given."]}, "run_times": {"this_property": ["Our DFT code, r²SCAN single point with Bader charges (12 atoms, 400 k-points, spin-polarised): 2.4 min on 16 vCPUs (AMD EPYC)."]}}